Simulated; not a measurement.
{"formula": "MgAl2O4", "space_group": "Fd-3m", "property": "point defect", "of": {"defect": "Mg vacancy"}, "method": {"name": "r²SCAN supercell at one k-point, searched from several starting structures in PBEsol, corrected for its size, and set against HSE06's band edges, with the energies of the states that are stable or nearly so from a larger supercell of 182 atoms", "program": "VASP 6.6.1, with our DFT code for the band edges and the permittivity, and pydefect 0.10.1 for the correction", "known_error": "This sort of defect wasn't checked systematically, but donors' levels deeper than 0.1 eV were 0.4 eV from measured ones on average, and anion vacancies' 0.6 eV, and localised holes were up to 0.8 eV too deep; formation energies were 0.5 eV off for Schottky and Frenkel pairs, nearly all in halides, and a like calculation of neutral oxygen vacancies was 0.8 eV off; those tests had no larger supercell."}, "notes": ["At a charge of 0 or above, the vacancy's holes can bond the anions around it in many ways. So further starting structures brought those anions together, or moved one towards the empty site. The most promising new structures, if any, were also relaxed in r²SCAN, and count where it finds them clearly lower. A still lower one isn't ruled out.", "The remaining notes are on the crystal's structure and ground state.", "The gap in r²SCAN is typically 20 to 30% too narrow, by our tests."], "caution": "Some of these results are doubtful; see the notes after them.", "structure": {"origin_choice": 2, "cell": {"a": 8.085}, "sites": [["Mg", "8a", 0.125, 0.125, 0.125], ["Al", "16d", 0.5, 0.5, 0.5], ["O", "32e", 0.2636, 0.2636, 0.2636]], "relaxed_in": "r²SCAN", "starting_structure": "a measured one from the Crystallography Open Database"}, "values": {"host_band_gap_eV": 7.18, "stable_charges": null, "transition_levels": [{"charges": "0/-1", "above_valence_band_eV": null, "below_conduction_band_eV": null}, {"charges": "-1/-2", "above_valence_band_eV": 2.92, "below_conduction_band_eV": 4.26, "kind": "hole localised at the defect"}], "formation_energy_with_fermi_level_at_valence_band_top_eV": {"+4": 1.43, "+2": 2.34, "0": null, "-1": 6.08, "-2": 9.0}, "formation_energy_with_fermi_level_in_mid_gap_eV": 1.82, "growth_for_these_energies": {"favours_the_defect": "most", "chemical_potentials_from_elements_at_0_K_eV": {"Mg": -5.14}, "in_equilibrium_with": ["O₂ gas at 1000 K and 1 bar", "solid Al₂O₃ from the Materials Project"]}, "opposite_growth": {"chemical_potentials_from_elements_at_0_K_eV": {"Mg": -0.34}, "in_equilibrium_with": ["elemental Al", "solid MgO from the Materials Project"], "adds_to_formation_energy_eV": 4.8}, "unpaired_electrons": {"-1": 1, "-2": 0}, "capture_of_a_carrier": {"charge_before": -1, "captures": "electron", "zero_phonon_line_eV": 4.25, "relaxation_energy_eV": 1.39, "mean_phonon_energy_meV": 80, "huang_rhys_factor": 17.5, "classical_barrier_to_nonradiative_capture_eV": 1.47, "emission_peak_if_radiative_eV": 2.86, "emission_width_at_300_K_eV": 0.82}}, "ground_state": {"method": "r²SCAN", "program": "our DFT code", "energy_above_hull_meV_per_atom": 0, "magnetic_order": "none"}, "notes_on_the_results": {"notes": ["Charges from +4 to −2 were calculated, in a supercell of 84 atoms whose images lie 9.9 Å apart. There, at one mean-value k-point, away from Γ, VASP relaxed 47 defect structures with PBEsol, and then, with r²SCAN, the best at each charge that the defect held. A relaxation stops, often at its first step in the second functional, once it is predicted to gain under 4 meV more in the first or 8 meV in the second, and that gain is counted. One that runs out of steps may have up to 50 meV left. The size correction (after Kumagai and Oba) uses a static permittivity of 7.9.", "Aligned by the mean electrostatic potential, HSE06's valence-band top lies 0.86 eV below r²SCAN's, and its conduction-band bottom 0.11 eV above r²SCAN's, whose gap is 6.20 eV with the supercell's settings. Unless it is said below, a deep level stays put while those edges move, so its depth changes by that edge's shift.", "With r²SCAN, VASP also relaxed the states that are stable or nearly so in a larger supercell, of 182 atoms whose images lie 12.8 Å apart, and corrected them likewise. That changed their energies by +0.14 eV at +4, +0.04 eV at +2, +0.07 eV at +1, +0.09 eV at −1 with the hole trapped and −0.01 eV at −2. The results include those changes, while the structures, the relaxation that follows a capture and any other state's energy are the first cell's. Counting from the valence-band top, the first cell alone gave (+4/+2) unsettled at 0.50 eV; (+2/−1) unsettled at 1.23 eV; (−1/−2) at 3.02 eV.", "The level (0/−1) isn't given: a further hole may well be held like the one before it, but this method can't show how deeply. At the level (−1/−2) the hole is localised on a single O (one with 3 Al neighbours). Its energy is taken from the orbital that it empties, in the distorted cell with that orbital filled, since r²SCAN would spread it out, and moves with the valence-band top from r²SCAN to HSE06.", "At a charge of −2, one Mg atom nearby moves 1.7 Å, to lie between two empty sites, and then has 6 O at 2.10 Å. At a charge of +2, with two unpaired electrons and 82% of the atoms' spin on three O, one O atom nearby moves 2.0 Å, into the empty site, and then has 1 O at 1.37 Å. At a charge of +4, one O atom nearby moves 1.7 Å, into the empty site, and then has 2 O at 1.36 to 1.48 Å, while one other O atom moves 1.7 Å towards the site, and 4 atoms have between them formed 3 O–O bonds of 1.36 to 1.48 Å. At a charge of −1 the defect has the localised hole. 80% of its orbital is on one O. The O's 3 bonds to Al, of 1.85 to 1.88 Å, lengthen by 0.09 Å.", "At a charge of −1 the defect can capture an electron from the conduction-band bottom, which frees 4.25 eV. The atoms then move, by 1.3 amu^½ Å in mass-weighted distance, and give 1.39 eV to phonons, so the emission peaks at 2.86 eV. Of that relaxation, 0.49 eV is the correction for the cell's size, mostly for the ions' polarisation beyond it. The motion and its forces are only those within the cell. By the forces that set off that motion, the phonons' mean energy is 80 meV, and so the Huang–Rhys factor is 18. That makes the band 0.78 eV wide at half its height in the cold, and 0.82 eV at 300 K. The two states' parabolas cross 1.5 eV up, which is the classical barrier to capture without light. Any error in HSE06's gap passes into these energies. Stiff modes rule the phonons' mean energy, so the Huang–Rhys factor is a lower bound. In our tests in GaN, this method's emission peaks were 0.15 to 0.9 eV too low.", "These further numbers aren't settled. States at a charge of +3 and 0 aren't counted, since this method can't put a further, loosely held hole on the same footing as the trapped first one. If they are counted, then by r²SCAN's own states, at +4, +3, +2, +1, 0, −1 and −2, without the trapped one, (+4/+3) lies 0.14 eV above the valence-band top, (+3/+2) lies 0.77 eV above the valence-band top, (+2/0) lies 1.27 eV above the valence-band top and (0/−1) lies 1.90 eV above the valence-band top.", "By this method a hole also traps itself in the perfect crystal, by 0.67 eV, so no more than the rest of its depth binds it to the defect. Whether a charge more positive than 0 is stable isn't known, since that turns on an energy that this method can't give.", "These numbers aren't settled, and are only for information. The charges that came out stable are +4, +2, −1 and −2. With the Fermi level at the valence-band top, the formation energy came out at 4.22 eV at a charge of +1 and 5.83 eV or less at 0. A bound isn't a run's energy, but that of the next charge with a weakly bound carrier added. Counted from the valence-band top, the runs put the level (+4/+2) at 0.46 eV and the level (+2/−1) at 1.24 eV.", "O₂ is taken as no richer than at 1000 K and 1 bar, and all else is at 0 K. With the Fermi level less than 2.68 eV below the conduction-band bottom its energy is below zero, so it would form until it had pushed the Fermi level back.", "The size correction reaches 3.0 eV in the first supercell, so the energy at a charge of +4 is less sure. Each charge's spin was chosen at a k-point that splits degenerate levels, and in PBEsol unless another came close there, so a higher one may be the true one. Only the nearest neighbours are listed, so longer bonds may be left out. HSE06 often makes so wide a gap too narrow, by a few tenths of an eV or, in the widest, by over 2 eV, so levels may lie further from one edge or both than is given, and one just inside the true gap may be missed. The edges' error also passes into the formation energies of charged states, and of those with a shallow or localised carrier."]}, "run_times": {"this_property": ["Our DFT code, r²SCAN single point (14 atoms, 4×4×4 k-mesh): 5 s on 4 vCPUs (AMD EPYC).", "Our DFT code, HSE06 single point with band energies (14 atoms, 4×4×4 k-mesh, bands at 1 k-point): 14 s on 16 vCPUs (AMD EPYC).", "Our DFT code, r²SCAN single point with band energies (14 atoms, 5×5×5 k-mesh, bands at 4 k-points): 4 s on 4 vCPUs (AMD EPYC).", "Our DFT code, r²SCAN DFPT Γ-point phonons, permittivity and Born charges with their ground state (14 atoms, 4×4×4 k-mesh, further k-points of its own for the field's response): 30 s on 4 vCPUs (AMD EPYC).", "pydefect, finite-size charge corrections, 59 runs: 2 to 4 s each on 4 vCPUs (AMD EPYC), summing to 2.6 min.", "Its runs, timed or not, include those on the perfect crystal, and any on an element, but not those behind its hull of competing phases."]}}